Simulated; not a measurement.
{"formula": "Na3CrTi2S6", "space_group": "C2/m", "property": "relaxed structure and formation energy", "method": {"name": "r²SCAN", "program": "dft", "known_error": "On magnetic metals in our tests, it missed measured formation enthalpies by 0.08 eV per atom and volumes by 2% on average. Its competing phases and elements may have used any of our builds. Put on one zero, their energies agreed within 0.13 meV per atom in nine of ten, but about one magnetic run in fifty ended in another state."}, "notes": ["A learned potential took the relaxation's first steps, and DFT finished it. No distortion of lower symmetry was looked for, except any that an order of spins or orbitals brings, so the crystal may be unstable against one.", "The hull is built from a list of measured and predicted phases of these elements, in the same method. Most of those were relaxed by a learned potential and then loosely by DFT, which in a few left the potential's cell as it was.", "In our tests the cohesive energies of 22 transition metals missed by 0.4 eV per atom on average, and a compound carries its elements' errors in proportion.", "The states at the Fermi level are averaged over about 0.1 eV.", "A label such as Na1 counts that element's sites, in the structure's order.", "The formation energy is relative to bcc Na, antiferromagnetic bcc Cr, ω-Ti (lower in r²SCAN than its usual form) and orthorhombic S₈.", "Our list of phases has no other structure of this formula, so none was compared.", "Without a U, r²SCAN can turn an insulating sulfide or selenide with moments into a metal, as r²SCAN did GaV₄S₈ in our tests, though most such metals had no gap in HSE06 either.", "r²SCAN can give a metal moments that are too large, or that the real one lacks, and can choose the wrong order."], "caution": "Some of these results are doubtful; see the notes after them.", "structure": {"cell": {"a": 6.178, "b": 10.704, "c": 6.888, "beta": 107.28}, "sites": [["Na", "2a", 0, 0, 0], ["Na", "4g", 0, 0.3296, 0], ["Cr", "2d", 0, 0.5, 0.5], ["Ti", "4h", 0, 0.1595, 0.5], ["S", "4i", 0.2478, 0, 0.7135], ["S", "8j", 0.2319, 0.337, 0.7072]], "relaxed_in": "r²SCAN", "before_relaxation": {"source": "a calculated one from the Alexandria database", "space_group": "C2/m", "cell": {"a": 6.243, "b": 10.814, "c": 6.907, "beta": 107.47}, "sites": [["Na", "2a", 0, 0, 0], ["Na", "4g", 0, 0.3304, 0], ["Cr", "2d", 0, 0.5, 0.5], ["Ti", "4h", 0, 0.1608, 0.5], ["S", "4i", 0.245, 0, 0.7108], ["S", "8j", 0.2313, 0.3362, 0.7045]]}}, "values": {"formation_energy_eV_per_atom": -1.473, "energy_above_hull_meV_per_atom": 15, "cohesive_energy_eV_per_atom": 4.29, "band_gap_eV": 0.0, "states_at_fermi_level_per_eV_per_atom": 0.31, "unenhanced_sommerfeld_coefficient_mJ_per_K2_per_mol_of_atoms": 0.72, "density_g_per_cm3": 3.12, "volume_Å3_per_atom": 18.12, "magnetic_order": "ferrimagnetic", "kind_of_order_is_decided_in_this_method": false, "net_moment_μB_per_formula_unit": 1.0, "dimensions_of_bonding": 3, "is_polar": false, "nearest_neighbours_Å": {"Cr–S": 2.43, "Ti–S": 2.47, "Na–S": 2.8}, "neighbours": {"Na1": "6 S (4 at 2.81 and 2 at 2.83 Å) [NaS₆ octahedron, angles 77 to 103°]", "Na2": "6 S (4 at 2.80 and 2 at 2.83 Å) [NaS₆ octahedron, angles 77 to 102°]", "Cr": "6 S (4 at 2.43 and 2 at 2.44 Å) [CrS₆ octahedron]", "Ti": "6 S (2 at 2.47, 2 at 2.49 and 2 at 2.55 Å) [TiS₆ octahedron, angles 84 to 94°]", "S1": "1 Cr at 2.44 Å, 2 Ti at 2.47 Å and 3 Na (2 at 2.80 and 1 at 2.83 Å)", "S2": "1 Cr at 2.43 Å, 2 Ti at 2.49 and 2.55 Å and 3 Na (1 at 2.80, 1 at 2.81 and 1 at 2.83 Å)"}, "shortest_distances_of_other_pairs_Å": {"Ti–Ti": 3.42, "Na–Na": 3.53, "Cr–Ti": 3.53, "Na–Ti": 3.84, "Na–Cr": 3.88}, "lowest_mixture_of_other_formulas": [{"formula": "NaTiS2", "space_group": "R-3m", "share_of_atoms": 0.667, "formation_energy_eV_per_atom": -1.597, "structure_is_from": "the Materials Project"}, {"formula": "NaCrS2", "space_group": "R-3m", "share_of_atoms": 0.333, "formation_energy_eV_per_atom": -1.269, "structure_is_from": "the Materials Project"}], "energy_above_that_mixture_meV_per_atom": 15}, "notes_on_the_results": {"notes": ["Through its 6 S, each Na shares edges with 6 Na, 2 Cr and 4 Ti, and corners with 2 Cr and 4 Ti. Through its 6 S, Cr shares edges with 6 Na and 6 Ti, and corners with 6 Na. Through its 6 S, Ti shares edges with 6 Na, 3 Cr and 3 Ti, and corners with 6 Na.", "The magnetic order is undecided, since the lowest states are too close to rank with confidence."]}, "run_times": {"relaxation_and_ground_state": ["The learned potential PET-OMat, first guess at the structure, which DFT may not use (12 atoms): 10 s on 4 vCPUs (AMD EPYC).", "r²SCAN single point, 2 runs (12 atoms): 17 s (180 k-points, light settings) and 28 s (45 k-points, spin-polarised) on 4 vCPUs (Intel Xeon).", "r²SCAN single point, 17 runs (spin-polarised): from 6 s (24 atoms, 80 k-points, light settings) to 79 s (24 atoms, 90 k-points, light settings) on 16 vCPUs, summing to 7.1 min.", "r²SCAN relaxation, 3 runs (spin-polarised): from 12 s to 30 s (both of those: 12 atoms, 180 k-points, 6 steps) on 16 vCPUs (AMD EPYC), summing to 66 s.", "r²SCAN single point with band energies, 2 runs (12 atoms, 8×8×8 k-mesh, spin-polarised): 30 s (bands at 10 k-points) and 52 s (bands at 306 k-points) on 16 vCPUs (Intel Xeon).", "Together these used 2.6 vCPU-hours."]}}